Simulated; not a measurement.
{"formula": "YBi", "space_group": "Fm-3m", "property": "orbital make-up of the electronic states", "method": {"name": "r²SCAN+rVV10, with Löwdin's projections of the states", "program": "our DFT code", "known_error": "In our tests on 61 crystals, our DFT code and VASP agreed within 0.05 eV on a centre and 1 point on a share nine times in ten, but another choice of orbitals often changes a share by 10 to 60% of itself, and typically moves a centre by 0.1 eV, or by 0.3 for an early metal's d and 0.7 for a metal's p."}, "notes": ["Our DFT code projects the states on free atoms' orbitals, made orthogonal by Löwdin's method, and our own script averages over energy, so counts and shares are approximate.", "A shell's centre is the mean energy of the middle 80% of its filled states, over all its element's atoms, and its marks are the means around their 10% and 90% points. Its count includes its share of the bonds, so a formally empty shell has one too.", "Energies are from the Fermi level, and states are counted down to −17 eV. A shell may have gaps between its marks, so its centre is a mean and needn't be a level. Weight in a distant band can pull a mark far out, and the centre too.", "Densities of states are of both spins, and are converged to about 5%, except beside narrow peaks and in dips. Those at the Fermi level are averaged over about 0.1 eV, so beside a steep edge they take in its tail.", "The rest of the states lies in shells that aren't named, such as most elements' outer s, or in no orbital, as between the atoms. Most metals' empty p shells aren't projected on, so their neighbours' counts and shares take in part of that weight.", "The d shell of Y is wide enough to take in part of the neighbours' states, so its weight in the filled states and at the Fermi level can be too high.", "These states are calculated without spin–orbit coupling, which would split Bi 6p."], "values": {"filled_shells": {"Y 4d": {"electrons_per_atom": 1.9, "centre_eV": null, "lower_mark_eV": null, "upper_mark_eV": -1.1}, "Bi 6s": {"electrons_per_atom": 1.6, "centre_eV": -10.85, "lower_mark_eV": -11.3, "upper_mark_eV": -10.4}, "Bi 6p": {"electrons_per_atom": 3.9, "centre_eV": -2.33, "lower_mark_eV": -3.7, "upper_mark_eV": -1.2}}, "states_at_the_fermi_level_per_eV_per_atom": 0.11, "mean_states_per_eV_per_atom_in_ranges_from_the_fermi_level": {"−1.5 to 0 eV": 0.36, "−0.3 to 0 eV": 0.098, "0 to 0.3 eV": 0.13, "0 to 1.5 eV": 0.32}, "shares_at_the_fermi_level_percent": {"Y 4d": 63, "Bi 6p": 34, "the rest": 3}, "states_at_the_fermi_level_per_eV_per_atom_of_its_element": {"Y 4d": 0.14, "Bi 6s": 0.0, "Bi 6p": 0.079}}, "structure": {"cell": {"a": 6.293}, "sites": [["Y", "4a", 0, 0, 0], ["Bi", "4b", 0.5, 0.5, 0.5]], "relaxed_in": "r²SCAN+rVV10", "starting_structure": "a calculated one from the Materials Project"}, "ground_state": {"method": "r²SCAN+rVV10", "program": "our DFT code", "energy_above_hull_meV_per_atom": 0, "magnetic_order": "none"}, "notes_on_the_results": {"notes": ["Part of Y 4d lies far down, among the s bands, which pull its lower mark down to −8.0 eV, and can pull its centre too, which comes out at −2.42 eV, so neither is given as a value.", "Within 1.5 eV of the Fermi level the density of states, per eV and atom and averaged over about 0.1 eV, is highest (0.99) at the lower end of that range. Within 1.5 eV of the Fermi level it is lowest (0.092) at −0.25 eV.", "The remaining notes are on the crystal's structure and ground state.", "Spin–orbit coupling takes the ground state's density of states at the Fermi level from 0.11 to 0.15 per eV per atom."]}, "run_times": {"this_property": ["Our DFT code, r²SCAN+rVV10 single point with density of states (2 atoms, 10×10×10 k-mesh, 18×18×18 k-mesh for the density of states): 7 s on 4 vCPUs (Intel Xeon)."]}}